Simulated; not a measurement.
{"subject": "A step of wet etching: the Si–Si bond of Si(SiH₃)₂(OH)–SiH₃, attacked in water by water, helped by NH₃, with 3 further water molecules", "context": "The cluster is a free molecule that stands for one site of silicon, with no lattice to hold it. The etchant is met in ammonia and the SC-1 clean. Clusters and etchants are crossed systematically, so this needn't be a workable etch, and one step's rate isn't a film's etch rate.", "cluster_smiles": "O[Si:1]([SiH3])([SiH3])[SiH3:2]", "etchant_smiles": "[OH2:3].N", "numbered_atoms": "1 is the centre, 2 leaves it, and 3 or an atom like it attacks. Protons on N, O, S and halogens are free to move, so the names are of the starting forms.", "total_charge": 0, "method": {"search": "A learned potential (OrbMol-v2), with a correction for the solvent that we fitted to DFT, searched at random for the complexes, intermediates and saddles, with protons passing directly or by way of the other molecules. It kept only paths on which the named etchant breaks the named bond, though a water may bind the centre too, and which leave the cluster's other bonds whole. So an attack by another of the molecules, on another bond or on a capping group may be faster. Most of that search ran on a quicker network that we taught to copy the potential, which then refined the lowest. All structures are closed shells, so no path by way of radicals, or of the solid's own electrons and holes, was searched.", "structures_and_vibrations": "B3LYP-D4 in PySCF, in a C-PCM continuum of water with SMD's radii (but at least 2 Å for metals), then converged the lowest candidates, followed each saddle downhill to both its ends by relaxations in short steps, and gave the vibrations, by differences of its forces. Its basis is def2-SVP on H to F, and def2-TZVP on heavier atoms without the main groups' f functions, with diffuse functions on N, chalcogens and halogens. Every structure, vibration and energy here is from DFT or beyond. ", "energies": "Final energies are single points by PySCF, in the def2-TZVPD basis with density fitting, in SMD's continuum of water at 25 °C, with SMD18's radii for Br and I and at least 2 Å for each metal. Elements past Kr have def2's scalar-relativistic core potentials, and there is no other relativity, no spin–orbit coupling and no counterpoise correction. The second continuum is C-PCM, with 1.2 times the van der Waals radii (1.32 Å for H, and at least 2.4 Å for metals) and no surface tensions. The values in a vacuum are on the same structures. There most ions with two or more negative charges don't bind their last electrons, which only the basis holds in. CCSD(T) is a composite estimate of its basis limit in a vacuum, with ωB97M-V's solvation energy added: Hartree–Fock in quadruple zeta, MP2's correlation extrapolated from triple and quadruple zeta (both by PySCF), and Psi4's DLPNO-CCSD(T) less its local MP2 in triple zeta, with its normal cut-offs, but for a tight one on pairs and looser ones on triples. The bases are jun-cc-pV(n+d)Z for H, B to F and Al to Cl, cc-pwCVnZ for the d block, and aug-cc-pwCVnZ less its highest diffuse shell for the heavier p block, with core potentials from Cu on. The d block's outer cores and the heavier p block's d shells are correlated, and other cores are frozen. On 14 small reactions of ours, the local approximation was 0.014 eV (0.6% of their mean size) from canonical CCSD(T) on average, and at most 0.04 eV (3%), and bound every complex a little too weakly.", "charges_and_bond_orders": "Charges, Wiberg's bond orders (both in intrinsic atomic orbitals) and frontier levels are ωB97M-V's in SMD. Atoms are numbered by their lines in that point's own structure, and angles are in degrees.", "free_energies": "A free energy adds to each method's energy the zero-point and thermal terms of a rigid rotor and harmonic oscillator, with Grimme's free-rotor entropy for soft modes, at 1 mol/L. Each state is the lowest arrangement that was found for it, with no symmetry number or entropy of conformers, so values are for one bond. Changes of conformer and of hydrogen bonds, the moves of protons away from an intermediate's centre or within the reactants' and products' complexes, and a metal's uptake of water are all taken to be fast.", "barriers_and_rates": "The barrier is the largest rise in free energy along the path, from the separate reactants, their complex, or any intermediate that is reached before that rise's top. B3LYP-D4, with estimated thermal terms, judges which minima off the path are so reached. But where such a minimum seemed deep enough to raise the barrier, and its way in lay within about 30 kJ/mol of that top, ωB97M-V at 25 °C settles it for all methods. Every method's barrier is along the path that is lowest by ωB97M-V, which needn't be its own lowest. Rates are Eyring's, with no tunnelling or recrossing. The continuum is that of pure water at 25 °C at every temperature, which is a rough stand-in for a hot or concentrated bath, and its own entropy is counted in the energy. Bringing molecules together costs a gas's entropy here, so a barrier from the separate reactants probably grows too fast with temperature, by roughly 15 kJ/mol in 100 K, and these rates give no reliable activation energy."}, "known_errors": "These calculations missed their check against measurements, in every method. On 31 measured rates of molecules in water, ωB97M-V's barriers are 13 kJ/mol (17%) off on average, which is over a hundredfold in rate. It orders 49 of 53 clearly different pairs of molecules' rates rightly, but its differences are about as far off as the measured ones are large. Against 19 etch rates of Si, Ge and their compounds, each taken as one site's barrier, it's 27 kJ/mol (30%) off, and orders only 16 of 21 clear pairs rightly, so it doesn't predict selectivities. Its 22 activation energies are 30 kJ/mol (51%) too low on average. No molecule tested an oxidation, fluoride's attack on Si, or any bond of Si or Ge but Si–O, and nothing tested HfO₂, ZrO₂, a low-k film or any III–V compound but AlN. For Si–Si and Si–H bonds, ωB97M-V's barriers are 4 kJ/mol (5%) off on average against five etch rates of silicon, in baths with no oxidant. Water's own path also runs in such a bath, so a barrier above water's doesn't mean that this etchant slows the step. In our own tests, three new searches in place of the one, with an earlier and less thorough way of following them up, moved 102 barriers by 4 kJ/mol (6%) on average, 13 of them by over 10, and by at most 26. Converging and vibrating the structures again in a triple-zeta basis on every atom moved 21 smaller cases' barriers by 1.2 kJ/mol (1.4%) on average, and by at most 4. The forces leave out the grid's response. Adding it, on a finer grid, moved 34 structures' free energies by 0.3 kJ/mol on average (0.4% of a typical barrier), and by at most 3.", "separate_reactants": {"about": "The zero of every level is the cluster alone at 1 mol/L, and the etchant together with its waters at 1 mol/L, each in the continuum.", "cluster": {"centre": "Si2", "centre's_charge": 0.52, "centre's_neighbours": [{"atoms": "Si2–Si5", "group": "SiH₃, which leaves", "length_ang": 2.355, "bond_order": 0.95, "charge": 0.36}, {"atoms": "Si2–O1", "group": "OH", "length_ang": 1.682, "bond_order": 0.74, "charge": -0.9, "hydrogen_bonds_accepted": 0, "angle_from_the_leaving_atom": 111}, {"atoms": "Si2–Si3", "group": "SiH₃", "length_ang": 2.348, "bond_order": 0.97, "charge": 0.39, "angle_from_the_leaving_atom": 110}, {"atoms": "Si2–Si4", "group": "SiH₃", "length_ang": 2.355, "bond_order": 0.95, "charge": 0.36, "angle_from_the_leaving_atom": 109}], "highest_filled_eV": -9.275, "lowest_empty_eV": 0.667}, "etchant_with_its_waters": {"molecules": "NH₃ + 4 H₂O", "highest_filled_eV": -10.638, "imaginary_modes_counted_as_real_per_cm": ["34i"]}}, "mechanism": "direct: no adduct of the new group was found to lie on the path", "lowest_path_found": [{"point": "the reactants' complex", "molecules": "Si₄H₉O⁻ + NH₄⁺ + 4 H₂O", "free_energy_at_25_C_kJ_per_mol": {"ωB97M-V": 20.5, "PBE0-D3(BJ)": 8.0, "r²SCAN-D4": 4.3, "LC-ωPBE-D3(BJ)": 16.5, "ωB97M-V in C-PCM": 22.0}, "energy_without_thermal_terms_by_ωB97M-V_kJ_per_mol": -46.4, "centre": "Si2", "centre's_charge": 0.57, "centre's_neighbours": [{"atoms": "Si2–Si5", "group": "SiH₃, which leaves", "length_ang": 2.361, "bond_order": 0.93, "charge": 0.32}, {"atoms": "Si2–O1", "group": "O", "length_ang": 1.625, "bond_order": 0.88, "charge": -1.01, "hydrogen_bonds_accepted": 3, "angle_from_the_leaving_atom": 113}, {"atoms": "Si2–Si3", "group": "SiH₃", "length_ang": 2.362, "bond_order": 0.93, "charge": 0.32, "angle_from_the_leaving_atom": 106}, {"atoms": "Si2–Si4", "group": "SiH₃", "length_ang": 2.361, "bond_order": 0.93, "charge": 0.32, "angle_from_the_leaving_atom": 106}]}, {"point": "saddle 1", "what": "Between the two ends of its descents, Si2–O9 forms, Si2–Si5 breaks and H28 moves from O9 to N7.", "unstable_mode_per_cm": "468i", "that_mode_mostly_changes": ["N7–H28", "O9–H28"], "free_energy_at_25_C_kJ_per_mol": {"ωB97M-V": 65.8, "PBE0-D3(BJ)": 60.9, "r²SCAN-D4": 56.6, "LC-ωPBE-D3(BJ)": 68.7, "ωB97M-V in C-PCM": 64.9}, "energy_without_thermal_terms_by_ωB97M-V_kJ_per_mol": 6.1, "centre": "Si2", "centre's_charge": 0.71, "centre's_neighbours": [{"atoms": "Si2–Si5", "group": "SiH₃, which leaves", "length_ang": 2.505, "bond_order": 0.76, "charge": 0.14}, {"atoms": "Si2–O1", "group": "OH", "length_ang": 1.72, "bond_order": 0.65, "charge": -0.86, "hydrogen_bonds_accepted": 1, "angle_from_the_leaving_atom": 92}, {"atoms": "Si2–Si3", "group": "SiH₃", "length_ang": 2.352, "bond_order": 0.93, "charge": 0.32, "angle_from_the_leaving_atom": 90}, {"atoms": "Si2–Si4", "group": "SiH₃", "length_ang": 2.354, "bond_order": 0.93, "charge": 0.32, "angle_from_the_leaving_atom": 90}, {"atoms": "Si2–O9", "group": "OH₂", "length_ang": 1.926, "bond_order": 0.37, "charge": -0.79, "hydrogen_bonds_accepted": 0, "angle_from_the_leaving_atom": 177}], "other_changing_bonds": [{"atoms": "N7–H28", "length_ang": 1.385, "bond_order": 0.36}, {"atoms": "O9–H28", "length_ang": 1.14, "bond_order": 0.5}]}, {"point": "intermediate 1", "what": "an intermediate with the bond broken and a new group on the centre", "molecules": "Si₃H₈O₂ + SiH₃⁻ + NH₄⁺ + 3 H₂O", "free_energy_at_25_C_kJ_per_mol": {"ωB97M-V": 42.2, "PBE0-D3(BJ)": 43.0, "r²SCAN-D4": 38.6, "LC-ωPBE-D3(BJ)": 56.5, "ωB97M-V in C-PCM": 43.2}, "energy_without_thermal_terms_by_ωB97M-V_kJ_per_mol": -24.4, "centre": "Si2", "centre's_charge": 1.02, "centre's_neighbours": [{"atoms": "Si2–Si5", "group": "SiH₃, which leaves", "length_ang": 4.063, "bond_order": 0, "charge": -0.24}, {"atoms": "Si2–O1", "group": "OH", "length_ang": 1.662, "bond_order": 0.76, "charge": -0.9, "hydrogen_bonds_accepted": 1, "angle_from_the_leaving_atom": 49}, {"atoms": "Si2–Si3", "group": "SiH₃", "length_ang": 2.351, "bond_order": 0.94, "charge": 0.34, "angle_from_the_leaving_atom": 148}, {"atoms": "Si2–Si4", "group": "SiH₃", "length_ang": 2.354, "bond_order": 0.94, "charge": 0.33, "angle_from_the_leaving_atom": 69}, {"atoms": "Si2–O6", "group": "OH", "length_ang": 1.669, "bond_order": 0.74, "charge": -0.9, "hydrogen_bonds_accepted": 1, "angle_from_the_leaving_atom": 99}]}, {"point": "saddle 2", "what": "Between the two ends of its descents, H11 moves from O1 to Si5.", "unstable_mode_per_cm": "983i", "that_mode_mostly_changes": ["O1–H11", "Si5–H11"], "free_energy_at_25_C_kJ_per_mol": {"ωB97M-V": 43.7, "PBE0-D3(BJ)": 40.6, "r²SCAN-D4": 29.6, "LC-ωPBE-D3(BJ)": 53.9, "ωB97M-V in C-PCM": 45.7}, "energy_without_thermal_terms_by_ωB97M-V_kJ_per_mol": -13.4, "centre": "Si2", "centre's_charge": 1.03, "centre's_neighbours": [{"atoms": "Si2–Si5", "group": "SiH₃, which leaves", "length_ang": 3.995, "bond_order": 0, "charge": -0.06}, {"atoms": "Si2–O1", "group": "OH", "length_ang": 1.64, "bond_order": 0.82, "charge": -0.95, "hydrogen_bonds_accepted": 1, "angle_from_the_leaving_atom": 46}, {"atoms": "Si2–Si3", "group": "SiH₃", "length_ang": 2.354, "bond_order": 0.93, "charge": 0.32, "angle_from_the_leaving_atom": 147}, {"atoms": "Si2–Si4", "group": "SiH₃", "length_ang": 2.359, "bond_order": 0.93, "charge": 0.31, "angle_from_the_leaving_atom": 72}, {"atoms": "Si2–O6", "group": "OH", "length_ang": 1.676, "bond_order": 0.72, "charge": -0.9, "hydrogen_bonds_accepted": 1, "angle_from_the_leaving_atom": 101}], "other_changing_bonds": [{"atoms": "O1–H11", "length_ang": 1.189, "bond_order": 0.44}, {"atoms": "Si5–H11", "length_ang": 1.891, "bond_order": 0.48}]}, {"point": "the products' complex", "molecules": "Si₃H₇O₂⁻ + SiH₄ + NH₄⁺ + 3 H₂O", "free_energy_at_25_C_kJ_per_mol": {"ωB97M-V": -73.7, "PBE0-D3(BJ)": -59.4, "r²SCAN-D4": -76.6, "LC-ωPBE-D3(BJ)": -67.3, "ωB97M-V in C-PCM": -67.8}, "energy_without_thermal_terms_by_ωB97M-V_kJ_per_mol": -121.3, "centre": "Si2", "centre's_charge": 1.08, "centre's_neighbours": [{"atoms": "Si2–Si5", "group": "SiH₄, which leaves", "length_ang": 4.214, "bond_order": 0, "charge": 0.57}, {"atoms": "Si2–O1", "group": "O", "length_ang": 1.617, "bond_order": 0.88, "charge": -1.01, "hydrogen_bonds_accepted": 3}, {"atoms": "Si2–Si3", "group": "SiH₃", "length_ang": 2.363, "bond_order": 0.91, "charge": 0.3}, {"atoms": "Si2–Si4", "group": "SiH₃", "length_ang": 2.368, "bond_order": 0.89, "charge": 0.27}, {"atoms": "Si2–O6", "group": "OH", "length_ang": 1.666, "bond_order": 0.74, "charge": -0.92, "hydrogen_bonds_accepted": 0}], "imaginary_modes_counted_as_real_per_cm": ["45i", "9i"]}], "barrier": {"at_25_C_kJ_per_mol": {"ωB97M-V": 65.8, "PBE0-D3(BJ)": 60.9, "r²SCAN-D4": 56.6, "LC-ωPBE-D3(BJ)": 68.7, "ωB97M-V in C-PCM": 64.9}, "range_over_the_methods_kJ_per_mol": 12.1, "that_range_as_percent_of_ωB97M-V's_barrier": 18, "by_ωB97M-V_it_runs": "from the separate reactants to saddle 1", "its_parts_by_ωB97M-V_kJ_per_mol": {"energy_in_a_vacuum": -18.0, "the_continuum": 24.2, "zero_point_energy": 1.9, "thermal_enthalpy": -2.5, "minus_T_times_entropy": 60.3}, "the_same_rise_by_the_structures'_B3LYP-D4_kJ_per_mol": 77.3}, "rates": [{"celsius": 25, "barrier_by_ωB97M-V_kJ_per_mol": 65.8, "log10_of_the_rate_per_second_with_1_mol_per_L_of_etchant": {"ωB97M-V": 1.3, "PBE0-D3(BJ)": 2.1, "r²SCAN-D4": 2.9, "LC-ωPBE-D3(BJ)": 0.8, "ωB97M-V in C-PCM": 1.4}, "log10_of_the_dilute_rate_constant_from_the_separate_reactants_by_ωB97M-V_L_per_mol_s": 1.3}, {"celsius": 80, "barrier_by_ωB97M-V_kJ_per_mol": 77.0, "log10_of_the_rate_per_second_with_1_mol_per_L_of_etchant": {"ωB97M-V": 1.5, "PBE0-D3(BJ)": 2.2, "r²SCAN-D4": 2.8, "LC-ωPBE-D3(BJ)": 1.0, "ωB97M-V in C-PCM": 1.6}}], "net_reaction": {"about": "That bond's reaction with the neutral reagent, between separate molecules in the continuum with no explicit water, each at 1 mol/L but for water, which is pure. Against eight measured equilibria, ωB97M-V's net reactions are 28 kJ/mol (109%) too favourable for the four in which HF replaces a borate's OH, and 6 (47%) off on average for the rest.", "smiles": "O + O[Si]([SiH3])([SiH3])[SiH3] >> O[Si](O)([SiH3])[SiH3] + [SiH4]", "free_energy_at_25_C_kJ_per_mol": {"ωB97M-V": -99.7, "PBE0-D3(BJ)": -76.8, "r²SCAN-D4": -91.1, "LC-ωPBE-D3(BJ)": -84.8, "CCSD(T)": -93.1, "ωB97M-V in C-PCM": -104.0}, "energy_without_thermal_terms_by_ωB97M-V_kJ_per_mol": -84.3}, "other_saddles_or_held_points": {"about": "These are the structures' own B3LYP-D4 energies, with no thermal terms, above the reactants' complex. None is on the paths above.", "list": [{"between": ["the reactants' complex", "an adduct"], "is_a_saddle": true, "energy_kJ_per_mol": 72.5, "changing_bonds_ang": ["Si–O 2.10", "O–H 1.21", "N–H 1.30"]}, {"between": ["intermediate 1", "an adduct"], "is_a_saddle": false, "energy_kJ_per_mol": 83.2, "changing_bonds_ang": ["Si–Si 4.22"]}]}, "starts_in_the_search": 31969, "series": ["Si–SiH₃, with OH or SiH₃ on the centre, in which what changes is the number of SiH₃ groups on the centre", "Si(OH)–SiH₃, with SiH₃ or GeH₃ on the centre, in which what changes is the number of GeH₃ groups on the centre", "M(OH) with three M′H₃ groups, one of which leaves, in which what changes is the elements M and M′", "Si(SiH₃)(OH)R–SiH₃, in which what changes is the group R on the centre", "Si(SiH₃)₂(OH)–SiH₃ with each etchant"], "structures_ang": {"the separate cluster": ["O 1.769 0.957 -0.796", "Si 0.400 0.199 -0.180", "Si 0.738 -2.098 -0.523", "Si 0.139 0.630 2.121", "Si -1.545 0.896 -1.312", "H 1.812 1.925 -0.749", "H 1.955 -2.570 0.191", "H -0.440 -2.839 0.001", "H 0.890 -2.403 -1.970", "H 1.317 0.153 2.893", "H -0.026 2.088 2.373", "H -1.073 -0.075 2.619", "H -1.761 2.358 -1.143", "H -2.724 0.178 -0.758", "H -1.449 0.602 -2.767"], "the reactants' complex": ["O 0.003 -0.099 0.040", "Si -1.201 -1.029 0.613", "Si -3.246 0.140 0.790", "Si -0.739 -1.875 2.768", "Si -1.629 -2.901 -0.760", "O 2.290 0.210 1.326", "N -0.226 2.507 -0.465", "O 3.375 0.781 -1.172", "O 2.363 3.307 -1.308", "O 1.172 -0.495 -2.296", "H 1.295 -1.447 -2.420", "H -3.131 1.317 1.699", "H -3.703 0.654 -0.533", "H -4.320 -0.741 1.327", "H -0.559 -0.781 3.765", "H 0.507 -2.693 2.784", "H -1.852 -2.742 3.248", "H -2.716 -3.744 -0.186", "H -0.422 -3.763 -0.908", "H -2.052 -2.498 -2.132", "H 1.403 0.049 0.881", "H 2.563 -0.656 1.665", "H -0.937 2.666 -1.185", "H 0.698 2.860 -0.805", "H -0.158 1.455 -0.247", "H -0.497 3.022 0.379", "H 2.685 0.294 -1.682", "H 2.418 3.615 -2.225", "H 2.793 2.411 -1.308", "H 3.132 0.579 -0.236", "H 0.691 -0.402 -1.419"], "saddle 1": ["O 0.799 -0.946 0.110", "Si 0.980 0.696 -0.367", "Si 0.699 1.366 -2.604", "Si 1.416 2.430 1.164", "Si 3.436 0.416 -0.768", "O -3.089 -2.890 0.626", "N -2.327 -0.772 -1.433", "O -0.855 -1.998 1.970", "O -0.920 0.830 -0.080", "O -1.781 0.509 2.505", "H 1.617 -1.464 0.108", "H -0.591 2.028 -2.957", "H 0.834 0.186 -3.509", "H 1.798 2.306 -2.967", "H 0.232 3.017 1.856", "H 2.099 3.539 0.440", "H 2.357 1.972 2.228", "H 4.157 -0.396 0.272", "H 4.183 1.714 -0.809", "H 3.803 -0.256 -2.060", "H -2.276 -2.662 1.135", "H -2.942 -3.795 0.313", "H -3.139 -0.321 -1.863", "H -2.670 -1.533 -0.828", "H -1.784 -1.200 -2.187", "H -0.343 -2.566 2.564", "H -0.213 -1.651 1.296", "H -1.566 0.113 -0.687", "H -1.227 0.760 0.861", "H -1.232 0.988 3.144", "H -1.454 -0.422 2.525"], "intermediate 1": ["O -1.235 0.713 -0.212", "Si -1.098 -0.298 1.100", "Si -3.151 -1.437 1.232", "Si -0.501 0.895 3.040", "Si 0.908 3.100 0.132", "O 0.144 -1.390 0.877", "N 2.563 -0.212 -0.066", "O -0.725 -0.565 -2.571", "O -0.219 -2.940 -1.282", "O 1.971 -0.107 -2.805", "H -0.585 1.520 -0.182", "H -3.436 -2.148 -0.045", "H -4.262 -0.482 1.492", "H -3.134 -2.441 2.330", "H -1.324 2.123 3.186", "H -0.738 0.040 4.237", "H 0.937 1.275 3.034", "H 1.349 4.040 -0.982", "H 2.303 2.614 0.533", "H 0.750 4.140 1.234", "H 1.749 -0.695 0.372", "H 0.022 -2.048 0.135", "H 2.619 0.751 0.297", "H 3.430 -0.713 0.148", "H 2.410 -0.172 -1.105", "H -1.373 -0.384 -3.268", "H -1.003 -0.033 -1.783", "H -0.484 -2.196 -1.875", "H -1.002 -3.509 -1.222", "H 2.125 0.778 -3.171", "H 0.990 -0.220 -2.811"], "saddle 2": ["O -1.227 0.685 -0.221", "Si -1.108 -0.313 1.075", "Si -3.169 -1.424 1.315", "Si -0.450 0.866 3.009", "Si 0.774 3.020 -0.069", "O 0.106 -1.450 0.865", "N 2.598 -0.386 0.032", "O -0.629 -0.471 -2.553", "O -0.227 -2.915 -1.373", "O 2.027 0.179 -2.646", "H -0.479 1.608 -0.184", "H -3.489 -2.205 0.087", "H -4.272 -0.448 1.535", "H -3.163 -2.370 2.466", "H -1.269 2.095 3.189", "H -0.637 0.020 4.222", "H 0.984 1.265 2.959", "H 1.091 3.791 -1.334", "H 2.172 2.619 0.360", "H 0.518 4.162 0.892", "H 1.726 -0.807 0.424", "H -0.018 -2.079 0.102", "H 2.820 0.477 0.541", "H 3.377 -1.045 0.126", "H 2.438 -0.156 -0.982", "H -1.260 -0.252 -3.254", "H -0.938 0.006 -1.731", "H -0.444 -2.132 -1.935", "H -1.029 -3.461 -1.376", "H 2.119 1.124 -2.842", "H 1.056 -0.003 -2.699"], "the products' complex": ["O 0.351 -0.624 0.454", "Si 0.625 -0.136 -1.062", "Si 2.521 1.267 -1.198", "Si 0.909 -2.049 -2.430", "Si -1.741 2.850 0.737", "O -0.612 0.780 -1.701", "N 0.987 0.667 2.618", "O 1.369 -2.947 1.348", "O -3.052 -0.427 -1.390", "O -2.098 -1.553 0.905", "H -2.186 1.495 1.135", "H 3.755 0.515 -0.836", "H 2.726 1.815 -2.569", "H 2.422 2.426 -0.264", "H -0.272 -2.957 -2.343", "H 2.102 -2.847 -2.025", "H 1.089 -1.702 -3.870", "H -0.261 2.907 0.704", "H -2.234 3.830 1.741", "H -2.298 3.205 -0.589", "H -1.157 -1.232 0.764", "H -1.522 0.391 -1.647", "H 1.406 1.578 2.402", "H 0.157 0.818 3.201", "H 0.713 0.143 1.689", "H 1.020 -2.085 0.990", "H 1.665 0.111 3.150", "H -3.749 0.208 -1.166", "H -2.823 -0.872 -0.533", "H 2.232 -3.056 0.922", "H -2.044 -2.519 0.865"]}, "run_times": ["search by a learned potential (OrbMol-v2) plus a model of solvation, 3 runs (31 atoms): 687 to 979 s each on 32 vCPUs (AMD EPYC, Intel Xeon).", "convergence of saddles, with the descents to their ends, by B3LYP-D4 in C-PCM water, in PySCF, 15 runs (31 atoms): 661 to 2,033 s each on 8 vCPUs (AMD EPYC, Intel Xeon).", "relaxation of the lowest candidates by B3LYP-D4 in C-PCM water, in PySCF, 5 runs (31 atoms): 345 to 570 s each on 8 vCPUs (AMD EPYC, Intel Xeon).", "vibrations by B3LYP-D4 in C-PCM water, in PySCF, 5 runs (31 atoms): 558 to 880 s each on 32 vCPUs (AMD EPYC, Intel Xeon).", "def2-TZVPD single points in PySCF, in four functionals in SMD water, and in ωB97M-V also in C-PCM and a vacuum, 12 runs (3 to 31 atoms): 18 to 1,656 s each on 4 vCPUs (AMD EPYC, Intel Xeon).", "search by a learned potential (OrbMol-v2) plus a model of solvation, 3 runs (13 to 16 atoms): 21 to 433 s each on 16 vCPUs (AMD EPYC).", "relaxation of the lowest candidates by B3LYP-D4 in C-PCM water, in PySCF, 5 runs (3 to 16 atoms): 15 to 155 s each on 4 vCPUs (AMD EPYC).", "vibrations by B3LYP-D4 in C-PCM water, in PySCF (15 atoms): 125 s on 16 vCPUs (AMD EPYC).", "vibrations by B3LYP-D4 in C-PCM water, in PySCF, 4 runs (3 to 16 atoms): 7 to 368 s each on 4 vCPUs (AMD EPYC).", "search by a learned potential (OrbMol-v2) plus a model of solvation, 2 runs (3 to 5 atoms): 10 to 16 s each on 4 vCPUs (AMD EPYC)."]}